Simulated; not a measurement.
{"formula": "LaRhN", "space_group": "P4_2/mmc", "property": "electric field gradients and quadrupole couplings", "method": {"name": "r²SCAN", "program": "dft", "known_error": "In our tests on 74 crystals, 83 quadrupole couplings of various elements lay typically 10% from the measured ones, and within 25% four times in five, though small ones can be far off."}, "notes": ["The gradients are for atoms at rest. Vzz is the tensor's principal value of largest size. A coupling is the size of eQVzz/h, for the isotope's tabulated quadrupole moment Q (Stone, IAEA, INDC(NDS)-0833, 2021)."], "caution": "Some of these results are doubtful; see the notes after them.", "values": {"sites": {"La": {"Vzz_1e21_V_per_m2": -3.4, "asymmetry": 0.0, "isotope": "139La", "quadrupole_coupling_size_MHz": 16.9, "highest_NQR_line_MHz": 3.63}, "Rh": {"Vzz_1e21_V_per_m2": -14.1, "asymmetry": 0.12}, "N": {"Vzz_1e21_V_per_m2": -1.93, "asymmetry": 0.12, "Vzz_axis": "at right angles to c (towards a neighbouring Rh)", "isotope": "14N", "quadrupole_coupling_size_MHz": 0.953, "highest_NQR_line_MHz": 0.743}}}, "structure": {"cell": {"a": 3.831, "c": 7.356}, "sites": [["La", "2e", 0, 0, 0.25], ["Rh", "2b", 0.5, 0.5, 0], ["N", "2c", 0, 0.5, 0]], "relaxed_in": "r²SCAN", "starting_structure": "a calculated one from the Alexandria database"}, "ground_state": {"method": "r²SCAN", "program": "dft", "energy_above_hull_meV_per_atom": 9, "magnetic_order": "none"}, "notes_on_the_results": {"notes": ["Among the atoms of N, Vzz lies along 2 different directions.", "By Löwdin's projections, N's p orbital along the axis of Vzz holds 1.41 electrons, and the two across it 1.35 each on average. These counts move charge from anions to cations, so they compare only between sites with like neighbours, and to about 0.03 electron. In our tests an imbalance of under 0.2 electron followed the gradient poorly.", "At La and Rh, a coarser mesh of k-points may change the gradient by up to a quarter, or by 0.04 × 10²¹ V/m² where it is small."]}, "run_times": {"this_property": ["r²SCAN single point with electric field gradients (6 atoms, 3,584 k-points): 10 s on 16 vCPUs (AMD EPYC).", "r²SCAN single point with electric field gradients (6 atoms, 1,728 k-points): 21 s on 4 vCPUs (AMD EPYC).", "r²SCAN single point (6 atoms, 810 k-points): 14 s on 4 vCPUs (AMD EPYC).", "Together these used 5.0 vCPU-minutes."]}}